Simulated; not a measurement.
{"material": "amorphous Si₀.₈Al₀.₂O₁.₉ on monolayer WS₂", "family": "amorphous insulators on monolayer channels", "design": {"channel": "WS2", "host": "Si", "guest": "Al", "share": 0.2, "nitrogen": 0}, "what": "one periodic stack of amorphous Si₀.₈Al₀.₂O₁.₉ and monolayer WS₂, with two interfaces", "formula": "Al8W12H8O80S24Si32", "method": "A stack is periodic, with one perfect trigonal prismatic sheet of 12 formula units between the two faces of a film of the insulator. The film was melted and quenched alone by the learned potential PET-MAD, with every mass set to 25 u, and four hydrogens on each face, which extra anions balance (two H₂O in an oxide). Restraints kept it within 21 Å, the anions apart, and each hydrogen on an anion near its face. That potential, with D3's dispersion, laid the sheet on the film and set the stack's height. Then r²SCAN+rVV10 relaxed its atoms for up to about eight steps at Γ, and r²SCAN at one other k-point lined up the sheet and the film's middle by the potentials at their atoms. The insulator's edges are medians over 6 cells of the glass alone, which PET-MAD quenched and r²SCAN relaxed. They are from PBE0 with 1/ε∞ of exact exchange, in one snapshot of PET-MAD's zero-point and 300 K vibrations. The sheet is cut from the 2H crystal, as r²SCAN+rVV10 relaxes that. Its edges are the free sheet's in HSE06, each moved as spin–orbit coupling moves r²SCAN's. The code is our DFT code, but for the crystal, the spin–orbit shifts and the glass's ε∞, which are VASP's.", "check_against_measurements": {"summary": "This method failed its check, against 20 barriers for holes by photoemission on MoS₂ and WS₂ of one or more layers. A change of insulator was 1.31 eV off (root mean square), where 0.5 was allowed and predicting no change gives 1.28. The values were 1.0 eV off, and the worst, one each of TiO₂ and ZnO, 2.5 eV. Three changes of channel on silica were 0.95 eV off, against 0.57. Six conduction edges by internal photoemission were from 0.4 eV too low to 1.4 eV too high. These figures are from before hydrogen was tethered to the anions in the melt. The channel's gap, which the barrier for electrons subtracts, is unchecked, as are the density, the permittivity and the bonds.", "properties": {}}, "caveats": ["The barriers rest on the dipoles of the film's faces, which the potential and the assumed amount of hydrogen set, and the standard errors leave that out. The potential feels no long-range field, and nothing keeps a film unpolarised. So a stack's barriers are for the film's middle, between faces whose own can differ by 2 eV. An insulator that is grown on a sheet may meet it quite differently, and its screening of the sheet's gap isn't included.", "A stack has a gap if r²SCAN gives it over 0.3 eV at its one k-point. The others are averaged in, and the mean is unsound if they are the majority.", "By our own rule, a cell is partly crystallised if its cations' strongest Bragg peak is over half a perfect crystal's. Glassy ones have 0.15 to 0.4 of it, and some lie between.", "The hybrid's gaps of these glasses can miss those of real films by about 2 eV either way. Silica's is 9.9 eV against a measured 8.9 (Afanas'ev and Stesmans, 2000).", "The quick quench leaves defects in some films, such as molecules of water, or silicon with under four anions."], "against_photoemission": "This very pair wasn't compared. In the check's SiO₂ on monolayer WS₂, the barrier for holes is 0.97 eV above one group's measured value. In the check's SiO₂ on multilayer WS₂, the insulator's conduction edge over the channel's valence edge is 0.59 eV above one group's measured value, and the barrier for holes is 0.85 eV above one group's measured value. This design may miss by another amount.", "this_stack": {"electron_barrier_ev": 1.651, "hole_barrier_ev": 5.236, "r2scan_gap_at_one_k_point_ev": 2.458}, "mean_of_all_stacks": {"electron_barrier_ev": 2.526, "hole_barrier_ev": 4.361, "percent_with_a_gap": 93.75}, "partly_crystallised": false, "strongest_bragg_peak_of_the_cations": 0.223, "closest_pair_across_without_hydrogen": {"atoms": "S–O", "angstrom": 2.88}, "hydrogens_on_no_anion": 0, "oxygens_with_two_or_more_hydrogens": 0, "silicons_with_under_four_anions": 0, "quench_ps": 13.8, "structure_from_learned_potential": {"lattice_angstrom": [[10.97, 0.0, 0.0], [-5.485, 9.5, 0.0], [0.0, 0.0, 26.939]], "sites_fractional": [["W", 0.1706, 0.6611, 0.0581], ["S", 0.8378, 0.3278, 0.0005], ["S", 0.8374, 0.328, 0.1166], ["W", 0.3381, 0.9945, 0.0576], ["S", 0.0036, 0.6595, 0.9998], ["S", 0.0044, 0.6626, 0.1158], ["W", 0.1716, 0.1614, 0.0582], ["S", 0.8371, 0.8277, 0.9995], ["S", 0.8406, 0.8289, 0.1147], ["W", 0.3366, 0.4934, 0.0583], ["S", 0.0051, 0.1623, 0.0005], ["S", 0.0043, 0.1609, 0.1161], ["W", 0.5039, 0.8281, 0.058], ["S", 0.1698, 0.4939, 0.0008], ["S", 0.1712, 0.4954, 0.1164], ["W", 0.5045, 0.3278, 0.0588], ["S", 0.1718, 0.9955, 0.9994], ["S", 0.1705, 0.9936, 0.1154], ["W", 0.6716, 0.6612, 0.058], ["S", 0.3384, 0.3271, 0.0009], ["S", 0.337, 0.328, 0.1166], ["W", 0.838, 0.9945, 0.0579], ["S", 0.5043, 0.6608, 0.0004], ["S", 0.5031, 0.661, 0.1154], ["W", 0.6709, 0.1613, 0.0585], ["S", 0.3374, 0.8269, 0.9997], ["S", 0.3374, 0.8283, 0.1155], ["W", 0.8368, 0.494, 0.0584], ["S", 0.5054, 0.1623, 0.0002], ["S", 0.5035, 0.1602, 0.1164], ["W", 0.0048, 0.8277, 0.057], ["S", 0.6704, 0.4942, 0.0004], ["S", 0.671, 0.4961, 0.1166], ["W", 0.0039, 0.3281, 0.0587], ["S", 0.6711, 0.9947, 0.0002], ["S", 0.6709, 0.9934, 0.1161], ["Si", 0.8247, 0.0213, 0.751], ["Si", 0.8377, 0.7371, 0.7519], ["Si", 0.4788, 0.4672, 0.3756], ["O", 0.1707, 0.8751, 0.4394], ["Si", 0.0962, 0.8849, 0.8236], ["Al", 0.4341, 0.8325, 0.3577], ["O", 0.2354, 0.5149, 0.2403], ["O", 0.6331, 0.5073, 0.3525], ["O", 0.3764, 0.3664, 0.5113], ["O", 0.6339, 0.1008, 0.4566], ["O", 0.137, 0.6967, 0.3687], ["O", 0.3119, 0.571, 0.5231], ["O", 0.7126, 0.2142, 0.2976], ["O", 0.6959, 0.2416, 0.7646], ["O", 0.0382, 0.9239, 0.5151], ["O", 0.2161, 0.8553, 0.5323], ["Si", 0.1593, 0.5064, 0.5534], ["O", 0.255, 0.7065, 0.7462], ["O", 0.5695, 0.3467, 0.6153], ["Si", 0.1864, 0.9587, 0.4902], ["O", 0.3838, 0.8835, 0.6122], ["O", 0.6146, 0.8723, 0.3653], ["O", 0.2605, 0.2655, 0.7616], ["Si", 0.747, 0.852, 0.2532], ["Si", 0.9522, 0.5085, 0.4894], ["O", 0.4517, 0.494, 0.5957], ["O", 0.7775, 0.2583, 0.6309], ["O", 0.7319, 0.7302, 0.292], ["Si", 0.3062, 0.3852, 0.7187], ["O", 0.1665, 0.3169, 0.6835], ["O", 0.9619, 0.1591, 0.6246], ["O", 0.4633, 0.7801, 0.8076], ["O", 0.2203, 0.8984, 0.6985], ["O", 0.6843, 0.7627, 0.2017], ["Al", 0.5554, 0.1891, 0.3316], ["O", 0.7814, 0.3099, 0.8606], ["Al", 0.6773, 0.0235, 0.3194], ["O", 0.4174, 0.3438, 0.4178], ["Si", 0.3418, 0.4534, 0.55], ["Si", 0.4189, 0.2836, 0.4719], ["O", 0.5056, 0.0063, 0.3354], ["Al", 0.9989, 0.1381, 0.2797], ["Si", 0.4328, 0.3614, 0.6291], ["Si", 0.6652, 0.2582, 0.4448], ["O", 0.3865, 0.3656, 0.2369], ["Si", 0.3354, 0.2875, 0.291], ["O", 0.4992, 0.8881, 0.5287], ["O", 0.4692, 0.9652, 0.7483], ["O", 0.1676, 0.2856, 0.8456], ["O", 0.3562, 0.5428, 0.7394], ["O", 0.1831, 0.3823, 0.5774], ["Si", 0.1937, 0.7454, 0.424], ["O", 0.0981, 0.6109, 0.4587], ["O", 0.8704, 0.1368, 0.3303], ["Si", 0.5323, 0.9694, 0.5792], ["O", 0.6277, 0.2649, 0.3882], ["O", 0.1144, 0.0392, 0.8195], ["O", 0.8053, 0.8681, 0.7443], ["Si", 0.8056, 0.1249, 0.6371], ["O", 0.5582, 0.1281, 0.5728], ["O", 0.7066, 0.0045, 0.7908], ["O", 0.1103, 0.6491, 0.2745], ["O", 0.2473, 0.5421, 0.8249], ["O", 0.4513, 0.4827, 0.8268], ["O", 0.4304, 0.2181, 0.3053], ["O", 0.9121, 0.736, 0.7007], ["Si", 0.5428, 0.949, 0.8022], ["O", 0.645, 0.8377, 0.4568], ["Si", 0.2857, 0.8666, 0.7448], ["O", 0.3699, 0.8135, 0.422], ["O", 0.7808, 0.7629, 0.3868], ["O", 0.358, 0.7886, 0.2254], ["O", 0.171, 0.633, 0.5883], ["O", 0.9509, 0.4346, 0.3333], ["O", 0.693, 0.5948, 0.8707], ["O", 0.9819, 0.2874, 0.2592], ["Si", 0.6097, 0.5052, 0.8219], ["O", 0.0866, 0.8079, 0.6098], ["Si", 0.6521, 0.2437, 0.8215], ["O", 0.5046, 0.6146, 0.3998], ["O", 0.6729, 0.9903, 0.6102], ["O", 0.8267, 0.3881, 0.4575], ["Si", 0.0229, 0.6054, 0.3259], ["O", 0.1677, 0.1811, 0.2922], ["Si", 0.332, 0.641, 0.7788], ["O", 0.9783, 0.1395, 0.7702], ["Si", 0.1279, 0.1812, 0.7984], ["O", 0.2357, 0.8963, 0.7976], ["O", 0.6946, 0.5953, 0.7715], ["O", 0.3007, 0.1185, 0.4819], ["Al", 0.6207, 0.1205, 0.7189], ["O", 0.0082, 0.4312, 0.5273], ["O", 0.5842, 0.345, 0.8235], ["Al", 0.5498, 0.922, 0.4675], ["O", 0.3486, 0.6981, 0.3169], ["O", 0.5445, 0.0712, 0.8368], ["Si", 0.8834, 0.2848, 0.3045], ["O", 0.0654, 0.0283, 0.6674], ["Si", 0.2299, 0.7997, 0.5886], ["O", 0.5342, 0.1387, 0.6705], ["O", 0.9512, 0.7736, 0.7968], ["O", 0.5695, 0.2978, 0.4815], ["O", 0.9022, 0.648, 0.3287], ["O", 0.915, 0.6114, 0.5218], ["O", 0.3655, 0.4116, 0.332], ["Si", 0.2663, 0.6635, 0.2648], ["O", 0.3206, 0.4717, 0.911], ["Si", 0.6122, 0.2268, 0.6216], ["O", 0.0791, 0.8311, 0.8803], ["Si", 0.118, 0.1834, 0.6453], ["O", 0.4381, 0.3966, 0.6879], ["O", 0.9073, 0.9781, 0.2495], ["Al", 0.0638, 0.87, 0.6717], ["O", 0.7687, 0.0801, 0.7007], ["Si", 0.6436, 0.7722, 0.4042], ["Al", 0.0079, 0.7748, 0.547], ["Si", 0.7651, 0.6616, 0.3391], ["O", 0.6517, 0.9216, 0.2671], ["Si", 0.301, 0.4444, 0.8524], ["O", 0.2726, 0.2256, 0.6178], ["H", 0.3465, 0.4262, 0.2314], ["H", 0.1409, 0.4335, 0.246], ["H", 0.637, 0.6624, 0.2067], ["H", 0.4569, 0.8444, 0.2343], ["H", 0.1408, 0.8916, 0.9061], ["H", 0.4102, 0.5435, 0.9238], ["H", 0.8329, 0.2613, 0.8658], ["H", 0.7929, 0.6309, 0.8731]]}, "structure_after_r2scan": {"lattice_angstrom": [[10.97, 0.0, 0.0], [-5.485, 9.5, 0.0], [0.0, 0.0, 26.939]], "sites_fractional": [["W", 0.1748, 0.6355, 0.0557], ["S", 0.8415, 0.3019, 0.9975], ["S", 0.8411, 0.3021, 0.1141], ["W", 0.3422, 0.9689, 0.0552], ["S", 0.0082, 0.6343, 0.997], ["S", 0.0084, 0.6362, 0.1137], ["W", 0.1751, 0.1357, 0.0554], ["S", 0.8417, 0.8022, 0.9968], ["S", 0.8446, 0.8027, 0.113], ["W", 0.3403, 0.4678, 0.0555], ["S", 0.0081, 0.1359, 0.9973], ["S", 0.0085, 0.135, 0.114], ["W", 0.5083, 0.8029, 0.0557], ["S", 0.1727, 0.468, 0.998], ["S", 0.1746, 0.4687, 0.1142], ["W", 0.5081, 0.3022, 0.0558], ["S", 0.1759, 0.9695, 0.9968], ["S", 0.1751, 0.9685, 0.1133], ["W", 0.6763, 0.6359, 0.0556], ["S", 0.3419, 0.3019, 0.9974], ["S", 0.3409, 0.3017, 0.1139], ["W", 0.8418, 0.9686, 0.0555], ["S", 0.5095, 0.6363, 0.9982], ["S", 0.5071, 0.6345, 0.1133], ["W", 0.6748, 0.1354, 0.0557], ["S", 0.3416, 0.8016, 0.997], ["S", 0.3416, 0.8027, 0.1135], ["W", 0.8415, 0.4689, 0.0556], ["S", 0.509, 0.1364, 0.9972], ["S", 0.5078, 0.135, 0.1139], ["W", 0.0089, 0.802, 0.0547], ["S", 0.6749, 0.4687, 0.9974], ["S", 0.6751, 0.4691, 0.1141], ["W", 0.0077, 0.3019, 0.056], ["S", 0.6751, 0.9691, 0.9973], ["S", 0.6752, 0.9689, 0.114], ["Si", 0.8237, 0.0283, 0.7512], ["Si", 0.8378, 0.7442, 0.7511], ["Si", 0.4788, 0.4755, 0.377], ["O", 0.1697, 0.8809, 0.4397], ["Si", 0.093, 0.8916, 0.8241], ["Al", 0.4341, 0.8393, 0.3583], ["O", 0.2387, 0.5263, 0.2407], ["O", 0.6322, 0.5146, 0.3536], ["O", 0.3769, 0.3698, 0.5134], ["O", 0.6358, 0.1085, 0.4583], ["O", 0.1326, 0.6998, 0.3704], ["O", 0.3117, 0.5759, 0.5234], ["O", 0.71, 0.2211, 0.2982], ["O", 0.698, 0.2472, 0.7665], ["O", 0.0387, 0.9312, 0.5154], ["O", 0.2164, 0.8623, 0.5324], ["Si", 0.1592, 0.5126, 0.5537], ["O", 0.2515, 0.7146, 0.7469], ["O", 0.5699, 0.3548, 0.6165], ["Si", 0.1863, 0.9654, 0.4902], ["O", 0.3832, 0.8913, 0.6127], ["O", 0.6146, 0.8802, 0.3667], ["O", 0.2559, 0.2707, 0.7606], ["Si", 0.7451, 0.8592, 0.2538], ["Si", 0.9527, 0.5155, 0.4903], ["O", 0.4517, 0.5022, 0.5965], ["O", 0.7775, 0.2662, 0.6308], ["O", 0.728, 0.7361, 0.2928], ["Si", 0.3032, 0.3927, 0.7188], ["O", 0.165, 0.3253, 0.6828], ["O", 0.9607, 0.1653, 0.6245], ["O", 0.459, 0.7863, 0.8081], ["O", 0.2199, 0.9081, 0.6993], ["O", 0.6856, 0.7746, 0.2017], ["Al", 0.5537, 0.1956, 0.3326], ["O", 0.7765, 0.3203, 0.8626], ["Al", 0.6765, 0.0316, 0.3201], ["O", 0.4192, 0.3527, 0.4195], ["Si", 0.3415, 0.459, 0.5507], ["Si", 0.4204, 0.29, 0.4729], ["O", 0.5049, 0.0134, 0.3372], ["Al", 0.997, 0.1466, 0.2805], ["Si", 0.433, 0.3695, 0.6299], ["Si", 0.6663, 0.2652, 0.4457], ["O", 0.388, 0.3736, 0.2395], ["Si", 0.3332, 0.2955, 0.2932], ["O", 0.4979, 0.8953, 0.529], ["O", 0.4669, 0.9732, 0.7492], ["O", 0.1691, 0.2932, 0.8455], ["O", 0.3505, 0.5502, 0.7385], ["O", 0.1828, 0.3888, 0.5782], ["Si", 0.1935, 0.7512, 0.4248], ["O", 0.101, 0.6192, 0.461], ["O", 0.8685, 0.1454, 0.3316], ["Si", 0.5311, 0.977, 0.5795], ["O", 0.6276, 0.2708, 0.3893], ["O", 0.1097, 0.045, 0.8187], ["O", 0.807, 0.8767, 0.7438], ["Si", 0.8049, 0.1326, 0.6374], ["O", 0.5554, 0.1352, 0.5739], ["O", 0.7016, 0.0071, 0.7896], ["O", 0.1096, 0.6558, 0.2759], ["O", 0.2439, 0.547, 0.8247], ["O", 0.4496, 0.491, 0.823], ["O", 0.427, 0.2251, 0.3084], ["O", 0.9109, 0.7434, 0.6994], ["Si", 0.5399, 0.955, 0.803], ["O", 0.6471, 0.8462, 0.458], ["Si", 0.2838, 0.8753, 0.746], ["O", 0.3697, 0.8202, 0.423], ["O", 0.7811, 0.77, 0.3877], ["O", 0.3573, 0.8038, 0.229], ["O", 0.1725, 0.6405, 0.5882], ["O", 0.9475, 0.4409, 0.3344], ["O", 0.6865, 0.5989, 0.8694], ["O", 0.9794, 0.2946, 0.2598], ["Si", 0.6072, 0.5112, 0.82], ["O", 0.0874, 0.8152, 0.6099], ["Si", 0.6502, 0.2503, 0.8228], ["O", 0.5051, 0.6226, 0.4017], ["O", 0.672, 0.9982, 0.6103], ["O", 0.8279, 0.3956, 0.4581], ["Si", 0.0205, 0.6114, 0.3266], ["O", 0.1656, 0.1903, 0.2941], ["Si", 0.3278, 0.6475, 0.7791], ["O", 0.9757, 0.1484, 0.7705], ["Si", 0.1253, 0.1884, 0.7986], ["O", 0.2349, 0.9052, 0.7988], ["O", 0.6943, 0.6027, 0.7701], ["O", 0.3021, 0.1246, 0.4822], ["Al", 0.6211, 0.1278, 0.7205], ["O", 0.0075, 0.4366, 0.5282], ["O", 0.5805, 0.3507, 0.8208], ["Al", 0.5498, 0.9289, 0.4677], ["O", 0.3465, 0.7029, 0.3188], ["O", 0.5443, 0.0776, 0.838], ["Si", 0.881, 0.2922, 0.305], ["O", 0.0663, 0.0364, 0.667], ["Si", 0.2301, 0.8069, 0.5885], ["O", 0.5365, 0.1481, 0.672], ["O", 0.9522, 0.7803, 0.7952], ["O", 0.5711, 0.3047, 0.4828], ["O", 0.9007, 0.6552, 0.3292], ["O", 0.9151, 0.6181, 0.5228], ["O", 0.3626, 0.4193, 0.3344], ["Si", 0.2668, 0.6729, 0.2661], ["O", 0.3306, 0.4821, 0.9094], ["Si", 0.6121, 0.2343, 0.6226], ["O", 0.0721, 0.8358, 0.8802], ["Si", 0.1179, 0.1914, 0.6451], ["O", 0.4365, 0.405, 0.6884], ["O", 0.9055, 0.9852, 0.2521], ["Al", 0.0637, 0.8774, 0.6716], ["O", 0.7683, 0.0878, 0.7006], ["Si", 0.6443, 0.7801, 0.4052], ["Al", 0.0063, 0.782, 0.5474], ["Si", 0.7637, 0.6692, 0.3396], ["O", 0.649, 0.9276, 0.2685], ["Si", 0.3024, 0.4522, 0.8516], ["O", 0.2736, 0.2336, 0.6181], ["H", 0.3489, 0.4341, 0.2324], ["H", 0.1435, 0.4453, 0.2447], ["H", 0.6435, 0.6741, 0.2043], ["H", 0.4578, 0.8545, 0.2356], ["H", 0.1265, 0.8933, 0.9079], ["H", 0.422, 0.5517, 0.9219], ["H", 0.7926, 0.2664, 0.8872], ["H", 0.7828, 0.6259, 0.8763]]}, "definitions": "The barrier for holes is the channel's valence edge less the insulator's, and that for electrons is the insulator's conduction edge less the channel's. By our own rule, the glass's valence edge passes over one filled level for every 20 anions, which in oxides usually puts it 0.2 to 0.7 eV under the highest, and with nitrogen can put it further. Its conduction edge passes over up to as many empty levels that are spread over fewer than ten atoms.", "run_times": ["r²SCAN and HSE06 on the channel in our DFT code, 2 runs (3 to 12 atoms): 22 to 28 s each on 16 vCPUs (AMD EPYC, Intel Xeon).", "melt, quench and vibrations of the glass with PET-MAD, 6 runs (116 atoms): 2,184 to 2,346 s each on 4 vCPUs (AMD EPYC).", "r²SCAN relaxation of the glass in our DFT code, 6 runs (116 atoms): 107 to 225 s each on 16 vCPUs (AMD EPYC, Intel Xeon).", "levels of the glass in our DFT code, once with HSE06 and twice with dielectric-dependent PBE0, 6 runs (116 atoms): 189 to 423 s each on 16 vCPUs (AMD EPYC).", "melt and quench of the film with PET-MAD, 16 runs (128 atoms): 1,757 to 4,243 s each on 4 vCPUs (AMD EPYC).", "relaxation of the sheet on the film with PET-MAD and D3, 16 runs (164 atoms): 246 to 964 s each on 4 vCPUs (AMD EPYC, Intel Xeon).", "r²SCAN+rVV10 relaxation of the stack in our DFT code, 16 runs (164 atoms): 51 to 255 s each on 16 vCPUs (AMD EPYC, Intel Xeon)."]}